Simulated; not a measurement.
{"formula": "Li4NpO5", "space_group": "I4/m", "property": "relaxed structure and formation energy", "method": {"name": "r²SCAN+U (U = 1 eV on Np)", "program": "dft", "known_error": "On 18 oxides and halides of Np and Pu in our tests, each left out of the fit of its elements' energies, it missed measured formation enthalpies by 0.04 eV per atom on average, but, partly against estimated enthalpies, it put some halides 0.05 to 0.27 too low."}, "notes": ["A learned potential took the relaxation's first steps, and DFT finished it. No distortion of lower symmetry was looked for, except any that an order of spins or orbitals brings, so the crystal may be unstable against one.", "The values with spin–orbit coupling rest on a further run, with no atom moved and the spins started along c. All the others leave it out.", "The hull is built from a list of measured and predicted phases of these elements, in the same method. Most of those were relaxed by a learned potential and then loosely by DFT, which in a few left the potential's cell as it was.", "The energies of the metals with a U, and of O₂, F₂ and Cl₂, each have a shift that is fitted to measured formation enthalpies.", "A label such as O1 counts that element's sites, in the structure's order.", "The formation energy is relative to bcc Li, Np's fitted energy and O₂'s fitted energy.", "Our list of phases has no other structure of this formula, so none was compared.", "The moments on neptunium are the spins alone, without the orbital moment, which opposes the spin and is usually as large or larger. The real moments on neptunium, and their order, may be quite different, or they may vanish.", "Neptunium has no stable isotope, so this crystal is radioactive.", "Its gap is called direct or indirect in the zone of the magnetic cell, which is 4 times as large as the crystal's primitive cell and folds its bands.", "The formation energy isn't corrected for spin–orbit coupling.", "In our tests on NpO₂ and PuO₂, the gap in r²SCAN+U was 0.9 to 1.4 eV too narrow (against the measured gaps in McCleskey et al., J. Appl. Phys. 113, 013515, 2013).", "With spin–orbit coupling a gap in r²SCAN+U is usually too narrow, so it needn't be nearer the real one than the gap without.", "r²SCAN+U can choose the wrong magnetic order, or give one to a crystal that really has none."], "caution": "Some of these results are doubtful; see the notes after them.", "structure": {"cell": {"a": 6.655, "c": 4.42}, "sites": [["Li", "8h", 0.1886, 0.4154, 0], ["Np", "2a", 0, 0, 0], ["O", "2b", 0, 0, 0.5], ["O", "8h", 0.0871, 0.7131, 0]], "relaxed_in": "r²SCAN+U (U = 1 eV on Np)", "before_relaxation": {"source": "a calculated one from the Materials Project", "space_group": "I4/m", "cell": {"a": 6.637, "c": 4.398}, "sites": [["Li", "8h", 0.1879, 0.4145, 0], ["Np", "2a", 0, 0, 0], ["O", "2b", 0, 0, 0.5], ["O", "8h", 0.0884, 0.7128, 0]]}}, "values": {"formation_energy_eV_per_atom": -2.603, "energy_above_hull_meV_per_atom": 0, "band_gap_eV": 2.84, "gap_is_direct": false, "least_direct_gap_eV": 2.89, "density_g_per_cm3": 5.85, "volume_Å3_per_atom": 9.79, "magnetic_order": "antiferromagnetic", "kind_of_order_is_decided_in_this_method": true, "net_moment_μB_per_formula_unit": 0.0, "band_gap_with_spin_orbit_eV": 2.23, "dimensions_of_bonding": 3, "is_polar": false, "nearest_neighbours_Å": {"Np–O": 2.0, "Li–O": 2.02}, "neighbours": {"Li": "6 O at 2.02 to 2.28 Å [LiO₆ octahedron, uneven bonds, angles 82 to 96°]", "Np": "6 O (4 at 2.00 and 2 at 2.21 Å) [NpO₆ octahedron, uneven bonds]", "O1": "4 Li at 2.15 Å and 2 Np at 2.21 Å", "O2": "1 Np at 2.00 Å and 5 Li at 2.02 to 2.28 Å"}, "shortest_distances_of_other_pairs_Å": {"Li–Li": 2.75, "Li–Np": 3.04}, "lowest_mixture_of_other_formulas": [{"formula": "Li6NpO6", "space_group": "R-3m", "share_of_atoms": 0.65, "formation_energy_eV_per_atom": -2.488, "structure_is_by_analogy": true}, {"formula": "Li2NpO4", "space_group": "Pnma", "share_of_atoms": 0.35, "formation_energy_eV_per_atom": -2.728, "structure_is_by_analogy": true}], "energy_above_that_mixture_meV_per_atom": -30}, "notes_on_the_results": {"notes": ["The relaxed crystal is itself among the listed phases, one from the Materials Project, and the Materials Project or the COD lists a sample in its space group.", "Occupations of the f shells' natural orbitals, out of 1 for each spin, with U = 1 eV on Np: Np, majority 1.00, 0.43 × 2, 0.24, 0.16, 0.12 × 2 and minority 0.32 × 2, 0.18, 0.15, 0.12 × 2, 0.00. These 5f orbitals are found without spin–orbit coupling, which would mix them, so the real states are combinations of them.", "The electrons with a U may settle in several states, and this is the lowest that a search found in this cell."]}, "run_times": {"relaxation_and_ground_state": ["r²SCAN+U single point, 9 runs: from 3 s (10 atoms, 96 k-points, light settings) to 16 s (10 atoms, 384 k-points, spin-polarised) on 4 vCPUs (AMD EPYC), summing to 88 s.", "r²SCAN+U single point, 8 runs (spin-polarised): from 9 s (20 atoms, 96 k-points, light settings) to 28 s (40 atoms, 96 k-points) on 16 vCPUs (AMD EPYC), summing to 2.1 min.", "r²SCAN+U search for the lowest filling of the orbitals, 2 runs (spin-polarised, light settings): 17 s (40 atoms, 2×2×2 k-mesh) and 47 s (10 atoms, 45 k-points) on 4 vCPUs (AMD EPYC).", "r²SCAN+U relaxation (10 atoms, 96 k-points, spin-polarised, 6 steps): 27 s on 4 vCPUs (AMD EPYC).", "r²SCAN+U single point with band energies, 3 runs (40 atoms, spin-polarised): from 21 s (3×3×3 k-mesh, bands at 10 k-points) to 51 s (96 k-points, bands at 22 k-points) on 16 vCPUs (AMD EPYC), summing to 2.0 min.", "r²SCAN+U+SOC single point with band energies, 2 runs (40 atoms, 3×3×3 k-mesh): 2.4 min (bands at 10 k-points) and 15 min (with a search for the band edges over many further k-points) on 16 vCPUs (AMD EPYC).", "Together these used 5.9 vCPU-hours."]}}